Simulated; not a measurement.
{"material": "amorphous P₀.₉La₀.₁O₂.₄ on GaN", "family": "amorphous insulators on GaN and silicon carbide", "design": {"channel": "GaN", "host": "P", "guest": "La", "share": 0.1, "nitrogen": 0}, "what": "one periodic stack of amorphous P₀.₉La₀.₁O₂.₄ and GaN(0001), with two interfaces", "formula": "Ga120La3H18N120O86P29", "method": "Quenched from the melt with the learned potential PET-MAD, and partly relaxed in r²SCAN with the channel's inner planes held. The barriers use this stack's line-up, HSE06 edges for the channel, and dielectric-dependent PBE0 edges for the vibrating glass. The channel is two mirrored halves, whose backs are capped with hydrogen and face each other across a gap.", "check_against_measurements": {"summary": "Barriers for holes were compared with 18 photoemission values from three groups, mostly of simple oxides on GaN. A change of insulator within one group's values was 0.63 eV off, against 1.03 eV for predicting no change, but among the metal oxides alone it was hardly better than predicting no change. Barriers for electrons failed the same check (1.6 eV off, no better than no change), and oxynitrides, the interface's own dipole and the other properties are unchecked.", "properties": {"barrier for holes": {"bar": "missed, with an error in a change of 0.63 eV, where 0.5 was allowed and predicting no change gives 1.03", "least_change_taken_as_resolved": "0.65 eV"}}, "failed": {"barrier for electrons": "an error in a change of 1.63 eV, against a bar of 0.50 and 1.60 for predicting no change"}}, "known_limit": "Against 12 measured cases on GaN and SiC, ten of this method's conduction edges were within about 0.8 eV, as often high as low. MgO's was about 3 eV too low, and that of an oxide of Al and Ti 1.5 eV too high. So a change in the barrier for electrons between insulators was no better than predicting none.", "caveats": ["By our own rule, a cell is partly crystallised if its cations' strongest Bragg peak is over half a perfect crystal's. Glassy ones have 0.15 to 0.4 of it, and some lie between.", "The hybrid's gaps of these glasses can miss those of real films by about 2 eV either way. Silica's is 9.9 eV against a measured 8.9 (Afanas'ev and Stesmans, 2000), and MgO's barriers on GaN are 2.3 eV for holes and 0.1 for electrons, against a measured 1.2 and 2.8 (Supardan and colleagues, 2019)."], "quench_ps": 13.8, "partly_crystallised": false, "strongest_bragg_peak_of_the_cations": 0.251, "barriers_ev": {"electrons": 5.907, "holes": -0.441}, "r2scan_gap_at_one_k_point_ev": 0.092, "largest_force_left_ev_angstrom": 0.232, "structure_from_learned_potential": {"lattice_angstrom": [[9.567, 5.524, 0.0], [-9.567, 5.524, 0.0], [0.0, 0.0, 49.654]], "sites_fractional": [["Ga", 0.0, 0.4997, 0.5631], ["Ga", 0.1669, 0.83, 0.5649], ["Ga", 0.0037, 0.0044, 0.5656], ["Ga", 0.1648, 0.3273, 0.5652], ["Ga", 0.3336, 0.6635, 0.5613], ["Ga", 0.3366, 0.1624, 0.5695], ["Ga", 0.4995, 0.498, 0.5637], ["Ga", 0.665, 0.8326, 0.5631], ["Ga", 0.498, 0.9973, 0.5646], ["Ga", 0.665, 0.3357, 0.565], ["Ga", 0.8326, 0.6676, 0.5629], ["Ga", 0.8315, 0.1671, 0.5633], ["N", 0.1665, 0.6651, 0.5511], ["N", 0.3318, 0.9949, 0.5527], ["N", 0.1718, 0.1653, 0.5528], ["N", 0.3309, 0.4932, 0.5519], ["N", 0.4997, 0.8329, 0.5509], ["N", 0.4973, 0.3298, 0.5523], ["N", 0.6654, 0.6676, 0.5511], ["N", 0.8343, 0.0006, 0.5525], ["N", 0.6634, 0.1675, 0.5527], ["N", 0.8339, 0.5, 0.5515], ["N", 0.0013, 0.8355, 0.5533], ["N", 0.0001, 0.3326, 0.5522], ["Ga", 0.1665, 0.667, 0.512], ["Ga", 0.3332, 0.0002, 0.5132], ["Ga", 0.1686, 0.1666, 0.5134], ["Ga", 0.3329, 0.4979, 0.5123], ["Ga", 0.5002, 0.834, 0.5119], ["Ga", 0.4987, 0.3316, 0.5131], ["Ga", 0.6661, 0.6666, 0.512], ["Ga", 0.8341, 0.0001, 0.5126], ["Ga", 0.6657, 0.167, 0.5127], ["Ga", 0.8329, 0.4994, 0.5122], ["Ga", 0.0007, 0.8343, 0.5129], ["Ga", 0.0007, 0.3334, 0.5125], ["N", 0.0, 0.5, 0.4999], ["N", 0.1667, 0.8333, 0.4999], ["N", 0.0, 0.0, 0.4999], ["N", 0.1667, 0.3333, 0.4999], ["N", 0.3333, 0.6667, 0.4999], ["N", 0.3333, 0.1667, 0.4999], ["N", 0.5, 0.5, 0.4999], ["N", 0.6667, 0.8333, 0.4999], ["N", 0.5, 0.0, 0.4999], ["N", 0.6667, 0.3333, 0.4999], ["N", 0.8333, 0.6667, 0.4999], ["N", 0.8333, 0.1667, 0.4999], ["Ga", 0.0, 0.5, 0.4604], ["Ga", 0.1667, 0.8333, 0.4604], ["Ga", 0.0, 0.0, 0.4604], ["Ga", 0.1667, 0.3333, 0.4604], ["Ga", 0.3333, 0.6667, 0.4604], ["Ga", 0.3333, 0.1667, 0.4604], ["Ga", 0.5, 0.5, 0.4604], ["Ga", 0.6667, 0.8333, 0.4604], ["Ga", 0.5, 0.0, 0.4604], ["Ga", 0.6667, 0.3333, 0.4604], ["Ga", 0.8333, 0.6667, 0.4604], ["Ga", 0.8333, 0.1667, 0.4604], ["N", 0.1667, 0.6667, 0.4476], ["N", 0.3333, 1.0, 0.4476], ["N", 0.1667, 0.1667, 0.4476], ["N", 0.3333, 0.5, 0.4476], ["N", 0.5, 0.8333, 0.4476], ["N", 0.5, 0.3333, 0.4476], ["N", 0.6667, 0.6667, 0.4476], ["N", 0.8333, 1.0, 0.4476], ["N", 0.6667, 0.1667, 0.4476], ["N", 0.8333, 0.5, 0.4476], ["N", 0.0, 0.8333, 0.4476], ["N", 1.0, 0.3333, 0.4476], ["Ga", 0.1667, 0.6667, 0.4081], ["Ga", 0.3333, 1.0, 0.4081], ["Ga", 0.1667, 0.1667, 0.4081], ["Ga", 0.3333, 0.5, 0.4081], ["Ga", 0.5, 0.8333, 0.4081], ["Ga", 0.5, 0.3333, 0.4081], ["Ga", 0.6667, 0.6667, 0.4081], ["Ga", 0.8333, 1.0, 0.4081], ["Ga", 0.6667, 0.1667, 0.4081], ["Ga", 0.8333, 0.5, 0.4081], ["Ga", 0.0, 0.8333, 0.4081], ["Ga", 1.0, 0.3333, 0.4081], ["N", 0.0, 0.5, 0.3953], ["N", 0.1667, 0.8333, 0.3953], ["N", 0.0, 0.0, 0.3953], ["N", 0.1667, 0.3333, 0.3953], ["N", 0.3333, 0.6667, 0.3953], ["N", 0.3333, 0.1667, 0.3953], ["N", 0.5, 0.5, 0.3953], ["N", 0.6667, 0.8333, 0.3953], ["N", 0.5, 0.0, 0.3953], ["N", 0.6667, 0.3333, 0.3953], ["N", 0.8333, 0.6667, 0.3953], ["N", 0.8333, 0.1667, 0.3953], ["Ga", 0.0, 0.5, 0.3558], ["Ga", 0.1667, 0.8333, 0.3558], ["Ga", 0.0, 0.0, 0.3558], ["Ga", 0.1667, 0.3333, 0.3558], ["Ga", 0.3333, 0.6667, 0.3558], ["Ga", 0.3333, 0.1667, 0.3558], ["Ga", 0.5, 0.5, 0.3558], ["Ga", 0.6667, 0.8333, 0.3558], ["Ga", 0.5, 0.0, 0.3558], ["Ga", 0.6667, 0.3333, 0.3558], ["Ga", 0.8333, 0.6667, 0.3558], ["Ga", 0.8333, 0.1667, 0.3558], ["N", 0.1667, 0.6667, 0.3429], ["N", 0.3333, 1.0, 0.3429], ["N", 0.1667, 0.1667, 0.3429], ["N", 0.3333, 0.5, 0.3429], ["N", 0.5, 0.8333, 0.3429], ["N", 0.5, 0.3333, 0.3429], ["N", 0.6667, 0.6667, 0.3429], ["N", 0.8333, 1.0, 0.3429], ["N", 0.6667, 0.1667, 0.3429], ["N", 0.8333, 0.5, 0.3429], ["N", 0.0, 0.8333, 0.3429], ["N", 1.0, 0.3333, 0.3429], ["H", 0.3333, 1.0, 0.3224], ["H", 0.1667, 0.1667, 0.3224], ["H", 0.3333, 0.5, 0.3224], ["H", 0.5, 0.8333, 0.3224], ["H", 0.6667, 0.6667, 0.3224], ["H", 0.6667, 0.1667, 0.3224], ["H", 0.8333, 0.5, 0.3224], ["H", 0.0, 0.8333, 0.3224], ["H", 1.0, 0.3333, 0.3224], ["Ga", 0.9987, 0.5018, 0.9992], ["Ga", 0.1666, 0.8321, 0.0019], ["Ga", 0.0028, 0.9991, 0.9999], ["Ga", 0.1688, 0.3361, 0.9984], ["Ga", 0.3347, 0.6654, 0.0009], ["Ga", 0.3315, 0.165, 0.9991], ["Ga", 0.5002, 0.504, 0.0001], ["Ga", 0.6693, 0.8338, 0.0009], ["Ga", 0.5009, 0.999, 0.0074], ["Ga", 0.6677, 0.3311, 1.0], ["Ga", 0.8334, 0.6642, 0.0013], ["Ga", 0.8374, 0.1681, 0.9998], ["N", 0.1679, 0.6657, 0.0124], ["N", 0.3347, 0.0012, 0.0139], ["N", 0.1676, 0.1689, 0.0123], ["N", 0.3332, 0.4993, 0.0136], ["N", 0.5017, 0.833, 0.0142], ["N", 0.4996, 0.333, 0.0107], ["N", 0.669, 0.6671, 0.0135], ["N", 0.8363, 0.9998, 0.0122], ["N", 0.6695, 0.1652, 0.0135], ["N", 0.8318, 0.4965, 0.0134], ["N", 0.999, 0.8312, 0.0137], ["N", 0.0027, 0.3377, 0.012], ["Ga", 0.1666, 0.6659, 0.0523], ["Ga", 0.3322, 0.0005, 0.0535], ["Ga", 0.1667, 0.1676, 0.0518], ["Ga", 0.3329, 0.4991, 0.0524], ["Ga", 0.5002, 0.8316, 0.0536], ["Ga", 0.4998, 0.3335, 0.0516], ["Ga", 0.6671, 0.6665, 0.0526], ["Ga", 0.8341, 1.0, 0.0521], ["Ga", 0.6691, 0.1682, 0.0532], ["Ga", 0.8337, 0.4997, 0.0525], ["Ga", 0.9992, 0.8331, 0.0527], ["Ga", 0.0014, 0.3347, 0.0517], ["N", 0.0, 0.5, 0.0652], ["N", 0.1667, 0.8333, 0.0652], ["N", 0.0, 0.0, 0.0652], ["N", 0.1667, 0.3333, 0.0652], ["N", 0.3333, 0.6667, 0.0652], ["N", 0.3333, 0.1667, 0.0652], ["N", 0.5, 0.5, 0.0652], ["N", 0.6667, 0.8333, 0.0652], ["N", 0.5, 0.0, 0.0652], ["N", 0.6667, 0.3333, 0.0652], ["N", 0.8333, 0.6667, 0.0652], ["N", 0.8333, 0.1667, 0.0652], ["Ga", 0.0, 0.5, 0.1046], ["Ga", 0.1667, 0.8333, 0.1046], ["Ga", 0.0, 0.0, 0.1046], ["Ga", 0.1667, 0.3333, 0.1046], ["Ga", 0.3333, 0.6667, 0.1046], ["Ga", 0.3333, 0.1667, 0.1046], ["Ga", 0.5, 0.5, 0.1046], ["Ga", 0.6667, 0.8333, 0.1046], ["Ga", 0.5, 0.0, 0.1046], ["Ga", 0.6667, 0.3333, 0.1046], ["Ga", 0.8333, 0.6667, 0.1046], ["Ga", 0.8333, 0.1667, 0.1046], ["N", 0.1667, 0.6667, 0.1175], ["N", 0.3333, 1.0, 0.1175], ["N", 0.1667, 0.1667, 0.1175], ["N", 0.3333, 0.5, 0.1175], ["N", 0.5, 0.8333, 0.1175], ["N", 0.5, 0.3333, 0.1175], ["N", 0.6667, 0.6667, 0.1175], ["N", 0.8333, 1.0, 0.1175], ["N", 0.6667, 0.1667, 0.1175], ["N", 0.8333, 0.5, 0.1175], ["N", 0.0, 0.8333, 0.1175], ["N", 1.0, 0.3333, 0.1175], ["Ga", 0.1667, 0.6667, 0.1569], ["Ga", 0.3333, 1.0, 0.1569], ["Ga", 0.1667, 0.1667, 0.1569], ["Ga", 0.3333, 0.5, 0.1569], ["Ga", 0.5, 0.8333, 0.1569], ["Ga", 0.5, 0.3333, 0.1569], ["Ga", 0.6667, 0.6667, 0.1569], ["Ga", 0.8333, 1.0, 0.1569], ["Ga", 0.6667, 0.1667, 0.1569], ["Ga", 0.8333, 0.5, 0.1569], ["Ga", 0.0, 0.8333, 0.1569], ["Ga", 1.0, 0.3333, 0.1569], ["N", 0.0, 0.5, 0.1698], ["N", 0.1667, 0.8333, 0.1698], ["N", 0.0, 0.0, 0.1698], ["N", 0.1667, 0.3333, 0.1698], ["N", 0.3333, 0.6667, 0.1698], ["N", 0.3333, 0.1667, 0.1698], ["N", 0.5, 0.5, 0.1698], ["N", 0.6667, 0.8333, 0.1698], ["N", 0.5, 0.0, 0.1698], ["N", 0.6667, 0.3333, 0.1698], ["N", 0.8333, 0.6667, 0.1698], ["N", 0.8333, 0.1667, 0.1698], ["Ga", 0.0, 0.5, 0.2092], ["Ga", 0.1667, 0.8333, 0.2092], ["Ga", 0.0, 0.0, 0.2092], ["Ga", 0.1667, 0.3333, 0.2092], ["Ga", 0.3333, 0.6667, 0.2092], ["Ga", 0.3333, 0.1667, 0.2092], ["Ga", 0.5, 0.5, 0.2092], ["Ga", 0.6667, 0.8333, 0.2092], ["Ga", 0.5, 0.0, 0.2092], ["Ga", 0.6667, 0.3333, 0.2092], ["Ga", 0.8333, 0.6667, 0.2092], ["Ga", 0.8333, 0.1667, 0.2092], ["N", 0.1667, 0.6667, 0.2221], ["N", 0.3333, 1.0, 0.2221], ["N", 0.1667, 0.1667, 0.2221], ["N", 0.3333, 0.5, 0.2221], ["N", 0.5, 0.8333, 0.2221], ["N", 0.5, 0.3333, 0.2221], ["N", 0.6667, 0.6667, 0.2221], ["N", 0.8333, 1.0, 0.2221], ["N", 0.6667, 0.1667, 0.2221], ["N", 0.8333, 0.5, 0.2221], ["N", 0.0, 0.8333, 0.2221], ["N", 1.0, 0.3333, 0.2221], ["H", 0.3333, 1.0, 0.2427], ["H", 0.1667, 0.1667, 0.2427], ["H", 0.3333, 0.5, 0.2427], ["H", 0.5, 0.8333, 0.2427], ["H", 0.6667, 0.6667, 0.2427], ["H", 0.6667, 0.1667, 0.2427], ["H", 0.8333, 0.5, 0.2427], ["H", 0.0, 0.8333, 0.2427], ["H", 1.0, 0.3333, 0.2427], ["O", 0.2561, 0.0386, 0.8164], ["P", 0.5761, 0.8994, 0.6177], ["P", 0.6341, 0.3719, 0.6911], ["P", 0.178, 0.3301, 0.9321], ["O", 0.8135, 0.6901, 0.8569], ["O", 0.6444, 0.7225, 0.6597], ["O", 0.4334, 0.7562, 0.7272], ["O", 0.9887, 0.1909, 0.8721], ["O", 0.8045, 0.6507, 0.6001], ["O", 0.1961, 0.2126, 0.9251], ["P", 0.3397, 0.6336, 0.6282], ["P", 0.9027, 0.5829, 0.946], ["O", 0.5778, 0.0071, 0.7327], ["O", 0.5761, 0.8549, 0.8161], ["O", 0.3166, 0.8364, 0.6755], ["O", 0.0388, 0.9885, 0.9637], ["O", 0.4067, 0.5547, 0.6965], ["O", 0.0297, 0.1741, 0.7718], ["O", 0.9479, 0.1554, 0.6376], ["La", 0.5277, 0.163, 0.7553], ["O", 0.3754, 0.6859, 0.9647], ["O", 0.7967, 0.9719, 0.7894], ["O", 0.0433, 0.8167, 0.8326], ["O", 0.2292, 0.782, 0.9049], ["O", 0.7949, 0.4632, 0.9278], ["P", 0.3462, 0.6064, 0.7159], ["O", 0.2957, 0.043, 0.7497], ["O", 0.6808, 0.5243, 0.6413], ["O", 0.0579, 0.6907, 0.6873], ["O", 0.5553, 0.3506, 0.7856], ["O", 0.0093, 0.0309, 0.6028], ["P", 0.5074, 0.4551, 0.7859], ["O", 0.6857, 0.0105, 0.638], ["O", 0.5067, 0.5514, 0.9643], ["O", 0.5349, 0.2779, 0.6701], ["O", 0.2929, 0.5109, 0.7428], ["O", 0.8761, 0.1753, 0.9645], ["O", 0.5034, 0.684, 0.9234], ["P", 0.6952, 0.6278, 0.6653], ["O", 0.2033, 0.6451, 0.6359], ["O", 0.272, 0.4711, 0.9157], ["O", 0.6784, 0.3862, 0.6019], ["O", 0.3424, 0.52, 0.6418], ["O", 0.7777, 0.2307, 0.9242], ["O", 0.6394, 0.5224, 0.6892], ["O", 0.099, 0.8886, 0.6548], ["P", 0.3561, 0.4124, 0.7493], ["La", 0.6278, 0.7219, 0.8454], ["O", 0.5391, 0.5118, 0.6007], ["O", 0.6288, 0.0699, 0.788], ["La", 0.3338, 0.0881, 0.6507], ["O", 0.986, 0.699, 0.9253], ["O", 0.3133, 0.0666, 0.6991], ["O", 0.0698, 0.9449, 0.7206], ["O", 0.5222, 0.519, 0.7554], ["O", 0.3369, 0.3794, 0.7813], ["O", 0.1303, 0.2949, 0.6022], ["P", 0.09, 0.6484, 0.6178], ["O", 0.7901, 0.422, 0.6818], ["P", 0.0068, 0.7446, 0.6636], ["O", 0.342, 0.6443, 0.5977], ["P", 0.1108, 0.9756, 0.8243], ["P", 0.2188, 0.9892, 0.7228], ["O", 0.6889, 0.2935, 0.9651], ["O", 0.1506, 0.7855, 0.6025], ["O", 0.9648, 0.1521, 0.8215], ["O", 0.2247, 0.8336, 0.7232], ["O", 0.5753, 0.8386, 0.7666], ["O", 0.6976, 0.8593, 0.7213], ["O", 0.0259, 0.3081, 0.9261], ["O", 0.353, 0.1344, 0.6042], ["P", 0.2192, 0.7573, 0.6974], ["P", 0.1689, 0.9858, 0.9536], ["O", 0.0147, 0.5177, 0.6009], ["P", 0.8782, 0.1736, 0.9332], ["P", 0.8147, 0.1596, 0.63], ["P", 0.1164, 0.8116, 0.9074], ["O", 0.2007, 0.3745, 0.9625], ["O", 0.7793, 0.1969, 0.6959], ["P", 0.9526, 0.0853, 0.8515], ["O", 0.1761, 0.1724, 0.6414], ["O", 0.0067, 0.969, 0.8011], ["P", 0.9598, 0.7136, 0.8574], ["O", 0.437, 0.612, 0.8765], ["O", 0.9916, 0.5384, 0.9622], ["O", 0.2128, 0.6168, 0.7068], ["O", 0.6137, 0.3322, 0.72], ["O", 0.3222, 0.2982, 0.731], ["O", 0.0384, 0.8256, 0.8827], ["O", 0.651, 0.8432, 0.6008], ["P", 0.5913, 0.8789, 0.7345], ["O", 0.8093, 0.1813, 0.6002], ["O", 0.8594, 0.7121, 0.6714], ["P", 0.6736, 0.5173, 0.61], ["P", 0.6878, 0.2969, 0.9338], ["O", 0.8173, 0.9478, 0.8517], ["P", 0.6387, 0.9412, 0.7913], ["P", 0.4291, 0.5433, 0.9031], ["O", 0.0794, 0.0488, 0.8484], ["P", 0.5056, 0.6828, 0.9542], ["O", 0.7991, 0.2662, 0.6461], ["O", 0.8438, 0.0409, 0.9212], ["O", 0.5552, 0.2404, 0.9203], ["O", 0.9813, 0.6381, 0.6395], ["O", 0.5574, 0.5602, 0.8078], ["O", 0.1703, 0.856, 0.9654], ["P", 0.8591, 0.321, 0.6794], ["O", 0.3044, 0.1154, 0.9628], ["O", 0.4972, 0.4605, 0.9068], ["O", 0.1558, 0.9561, 0.9227], ["O", 0.8275, 0.6361, 0.9642], ["P", 0.0792, 0.165, 0.6202], ["O", 0.9862, 0.5979, 0.8593], ["O", 0.638, 0.8151, 0.9642], ["P", 0.9569, 0.0792, 0.7937], ["O", 0.4652, 0.7886, 0.6368], ["O", 0.5091, 0.9696, 0.6021], ["O", 0.0101, 0.4101, 0.6758]]}, "structure_after_r2scan": {"lattice_angstrom": [[9.567, 5.524, 0.0], [-9.567, 5.524, 0.0], [0.0, 0.0, 49.654]], "sites_fractional": [["Ga", 0.9996, 0.4987, 0.5636], ["Ga", 0.1661, 0.8296, 0.5656], ["Ga", 0.0026, 0.0048, 0.5662], ["Ga", 0.1632, 0.3269, 0.5652], ["Ga", 0.3329, 0.6623, 0.5626], ["Ga", 0.3343, 0.1614, 0.5697], ["Ga", 0.4986, 0.496, 0.5645], ["Ga", 0.6642, 0.8326, 0.564], ["Ga", 0.4964, 0.996, 0.5648], ["Ga", 0.6638, 0.3328, 0.5645], ["Ga", 0.8308, 0.6655, 0.5639], ["Ga", 0.8303, 0.1667, 0.5638], ["N", 0.1666, 0.6645, 0.5515], ["N", 0.3305, 0.9935, 0.5527], ["N", 0.1694, 0.1648, 0.5526], ["N", 0.3307, 0.4929, 0.5522], ["N", 0.4983, 0.8309, 0.5511], ["N", 0.4965, 0.329, 0.5521], ["N", 0.6645, 0.6672, 0.5517], ["N", 0.8329, 0.0001, 0.5526], ["N", 0.662, 0.1651, 0.5522], ["N", 0.8338, 0.4995, 0.5516], ["N", 0.9995, 0.8344, 0.5539], ["N", 0.9984, 0.332, 0.552], ["Ga", 0.1668, 0.6671, 0.5124], ["Ga", 0.333, 1.0, 0.5135], ["Ga", 0.1683, 0.1665, 0.5136], ["Ga", 0.333, 0.4981, 0.5127], ["Ga", 0.5, 0.8337, 0.5123], ["Ga", 0.4984, 0.3316, 0.5132], ["Ga", 0.666, 0.6666, 0.5126], ["Ga", 0.8339, 0.0001, 0.5129], ["Ga", 0.6654, 0.1666, 0.5128], ["Ga", 0.8332, 0.4996, 0.5125], ["Ga", 0.0004, 0.8342, 0.5134], ["Ga", 0.0004, 0.3334, 0.5126], ["N", 0.0, 0.5, 0.4999], ["N", 0.1667, 0.8333, 0.4999], ["N", 0.0, 0.0, 0.4999], ["N", 0.1667, 0.3333, 0.4999], ["N", 0.3333, 0.6667, 0.4999], ["N", 0.3333, 0.1667, 0.4999], ["N", 0.5, 0.5, 0.4999], ["N", 0.6667, 0.8333, 0.4999], ["N", 0.5, 0.0, 0.4999], ["N", 0.6667, 0.3333, 0.4999], ["N", 0.8333, 0.6667, 0.4999], ["N", 0.8333, 0.1667, 0.4999], ["Ga", 0.0, 0.5, 0.4604], ["Ga", 0.1667, 0.8333, 0.4604], ["Ga", 0.0, 0.0, 0.4604], ["Ga", 0.1667, 0.3333, 0.4604], ["Ga", 0.3333, 0.6667, 0.4604], ["Ga", 0.3333, 0.1667, 0.4604], ["Ga", 0.5, 0.5, 0.4604], ["Ga", 0.6667, 0.8333, 0.4604], ["Ga", 0.5, 0.0, 0.4604], ["Ga", 0.6667, 0.3333, 0.4604], ["Ga", 0.8333, 0.6667, 0.4604], ["Ga", 0.8333, 0.1667, 0.4604], ["N", 0.1667, 0.6667, 0.4476], ["N", 0.3333, 1.0, 0.4476], ["N", 0.1667, 0.1667, 0.4476], ["N", 0.3333, 0.5, 0.4476], ["N", 0.5, 0.8333, 0.4476], ["N", 0.5, 0.3333, 0.4476], ["N", 0.6667, 0.6667, 0.4476], ["N", 0.8333, 1.0, 0.4476], ["N", 0.6667, 0.1667, 0.4476], ["N", 0.8333, 0.5, 0.4476], ["N", 0.0, 0.8333, 0.4476], ["N", 1.0, 0.3333, 0.4476], ["Ga", 0.1667, 0.6667, 0.4081], ["Ga", 0.3333, 1.0, 0.4081], ["Ga", 0.1667, 0.1667, 0.4081], ["Ga", 0.3333, 0.5, 0.4081], ["Ga", 0.5, 0.8333, 0.4081], ["Ga", 0.5, 0.3333, 0.4081], ["Ga", 0.6667, 0.6667, 0.4081], ["Ga", 0.8333, 1.0, 0.4081], ["Ga", 0.6667, 0.1667, 0.4081], ["Ga", 0.8333, 0.5, 0.4081], ["Ga", 0.0, 0.8333, 0.4081], ["Ga", 1.0, 0.3333, 0.4081], ["N", 0.0, 0.5, 0.3953], ["N", 0.1667, 0.8333, 0.3953], ["N", 0.0, 0.0, 0.3953], ["N", 0.1667, 0.3333, 0.3953], ["N", 0.3333, 0.6667, 0.3953], ["N", 0.3333, 0.1667, 0.3953], ["N", 0.5, 0.5, 0.3953], ["N", 0.6667, 0.8333, 0.3953], ["N", 0.5, 0.0, 0.3953], ["N", 0.6667, 0.3333, 0.3953], ["N", 0.8333, 0.6667, 0.3953], ["N", 0.8333, 0.1667, 0.3953], ["Ga", 0.0, 0.5, 0.3558], ["Ga", 0.1667, 0.8333, 0.3558], ["Ga", 0.0, 0.0, 0.3558], ["Ga", 0.1667, 0.3333, 0.3558], ["Ga", 0.3333, 0.6667, 0.3558], ["Ga", 0.3333, 0.1667, 0.3558], ["Ga", 0.5, 0.5, 0.3558], ["Ga", 0.6667, 0.8333, 0.3558], ["Ga", 0.5, 0.0, 0.3558], ["Ga", 0.6667, 0.3333, 0.3558], ["Ga", 0.8333, 0.6667, 0.3558], ["Ga", 0.8333, 0.1667, 0.3558], ["N", 0.1667, 0.6667, 0.3429], ["N", 0.3333, 1.0, 0.3429], ["N", 0.1667, 0.1667, 0.3429], ["N", 0.3333, 0.5, 0.3429], ["N", 0.5, 0.8333, 0.3429], ["N", 0.5, 0.3333, 0.3429], ["N", 0.6667, 0.6667, 0.3429], ["N", 0.8333, 1.0, 0.3429], ["N", 0.6667, 0.1667, 0.3429], ["N", 0.8333, 0.5, 0.3429], ["N", 0.0, 0.8333, 0.3429], ["N", 1.0, 0.3333, 0.3429], ["H", 0.3333, 1.0, 0.3224], ["H", 0.1667, 0.1667, 0.3224], ["H", 0.3333, 0.5, 0.3224], ["H", 0.5, 0.8333, 0.3224], ["H", 0.6667, 0.6667, 0.3224], ["H", 0.6667, 0.1667, 0.3224], ["H", 0.8333, 0.5, 0.3224], ["H", 0.0, 0.8333, 0.3224], ["H", 1.0, 0.3333, 0.3224], ["Ga", 0.9988, 0.5051, 0.998], ["Ga", 0.167, 0.8339, 0.0011], ["Ga", 0.0028, 0.0012, 0.9997], ["Ga", 0.169, 0.3388, 0.9982], ["Ga", 0.3348, 0.6661, 0.0004], ["Ga", 0.3317, 0.167, 0.9991], ["Ga", 0.501, 0.5056, 1.0], ["Ga", 0.6704, 0.8358, 0.0005], ["Ga", 0.5006, 0.9996, 0.0068], ["Ga", 0.6708, 0.3343, 0.0007], ["Ga", 0.8347, 0.6671, 0.0005], ["Ga", 0.8371, 0.17, 0.9984], ["N", 0.1687, 0.6678, 0.0121], ["N", 0.3349, 0.0026, 0.0137], ["N", 0.168, 0.1716, 0.0123], ["N", 0.3339, 0.5007, 0.0137], ["N", 0.5023, 0.8342, 0.0141], ["N", 0.5011, 0.3347, 0.0106], ["N", 0.6703, 0.6689, 0.0133], ["N", 0.8367, 0.0024, 0.0122], ["N", 0.6692, 0.1656, 0.0134], ["N", 0.8348, 0.5016, 0.0136], ["N", 0.0001, 0.8335, 0.0135], ["N", 0.001, 0.3393, 0.0113], ["Ga", 0.1665, 0.6661, 0.0519], ["Ga", 0.3321, 0.0004, 0.0532], ["Ga", 0.1665, 0.168, 0.0517], ["Ga", 0.3328, 0.4993, 0.0523], ["Ga", 0.5002, 0.8318, 0.0533], ["Ga", 0.4999, 0.3337, 0.0515], ["Ga", 0.6675, 0.6668, 0.0523], ["Ga", 0.8342, 0.0004, 0.0518], ["Ga", 0.669, 0.1678, 0.053], ["Ga", 0.8347, 0.5011, 0.0524], ["Ga", 0.9992, 0.8332, 0.0524], ["Ga", 0.0008, 0.3349, 0.0512], ["N", 0.0, 0.5, 0.0652], ["N", 0.1667, 0.8333, 0.0652], ["N", 0.0, 0.0, 0.0652], ["N", 0.1667, 0.3333, 0.0652], ["N", 0.3333, 0.6667, 0.0652], ["N", 0.3333, 0.1667, 0.0652], ["N", 0.5, 0.5, 0.0652], ["N", 0.6667, 0.8333, 0.0652], ["N", 0.5, 0.0, 0.0652], ["N", 0.6667, 0.3333, 0.0652], ["N", 0.8333, 0.6667, 0.0652], ["N", 0.8333, 0.1667, 0.0652], ["Ga", 0.0, 0.5, 0.1046], ["Ga", 0.1667, 0.8333, 0.1046], ["Ga", 0.0, 0.0, 0.1046], ["Ga", 0.1667, 0.3333, 0.1046], ["Ga", 0.3333, 0.6667, 0.1046], ["Ga", 0.3333, 0.1667, 0.1046], ["Ga", 0.5, 0.5, 0.1046], ["Ga", 0.6667, 0.8333, 0.1046], ["Ga", 0.5, 0.0, 0.1046], ["Ga", 0.6667, 0.3333, 0.1046], ["Ga", 0.8333, 0.6667, 0.1046], ["Ga", 0.8333, 0.1667, 0.1046], ["N", 0.1667, 0.6667, 0.1175], ["N", 0.3333, 1.0, 0.1175], ["N", 0.1667, 0.1667, 0.1175], ["N", 0.3333, 0.5, 0.1175], ["N", 0.5, 0.8333, 0.1175], ["N", 0.5, 0.3333, 0.1175], ["N", 0.6667, 0.6667, 0.1175], ["N", 0.8333, 1.0, 0.1175], ["N", 0.6667, 0.1667, 0.1175], ["N", 0.8333, 0.5, 0.1175], ["N", 0.0, 0.8333, 0.1175], ["N", 1.0, 0.3333, 0.1175], ["Ga", 0.1667, 0.6667, 0.1569], ["Ga", 0.3333, 1.0, 0.1569], ["Ga", 0.1667, 0.1667, 0.1569], ["Ga", 0.3333, 0.5, 0.1569], ["Ga", 0.5, 0.8333, 0.1569], ["Ga", 0.5, 0.3333, 0.1569], ["Ga", 0.6667, 0.6667, 0.1569], ["Ga", 0.8333, 1.0, 0.1569], ["Ga", 0.6667, 0.1667, 0.1569], ["Ga", 0.8333, 0.5, 0.1569], ["Ga", 0.0, 0.8333, 0.1569], ["Ga", 1.0, 0.3333, 0.1569], ["N", 0.0, 0.5, 0.1698], ["N", 0.1667, 0.8333, 0.1698], ["N", 0.0, 0.0, 0.1698], ["N", 0.1667, 0.3333, 0.1698], ["N", 0.3333, 0.6667, 0.1698], ["N", 0.3333, 0.1667, 0.1698], ["N", 0.5, 0.5, 0.1698], ["N", 0.6667, 0.8333, 0.1698], ["N", 0.5, 0.0, 0.1698], ["N", 0.6667, 0.3333, 0.1698], ["N", 0.8333, 0.6667, 0.1698], ["N", 0.8333, 0.1667, 0.1698], ["Ga", 0.0, 0.5, 0.2092], ["Ga", 0.1667, 0.8333, 0.2092], ["Ga", 0.0, 0.0, 0.2092], ["Ga", 0.1667, 0.3333, 0.2092], ["Ga", 0.3333, 0.6667, 0.2092], ["Ga", 0.3333, 0.1667, 0.2092], ["Ga", 0.5, 0.5, 0.2092], ["Ga", 0.6667, 0.8333, 0.2092], ["Ga", 0.5, 0.0, 0.2092], ["Ga", 0.6667, 0.3333, 0.2092], ["Ga", 0.8333, 0.6667, 0.2092], ["Ga", 0.8333, 0.1667, 0.2092], ["N", 0.1667, 0.6667, 0.2221], ["N", 0.3333, 1.0, 0.2221], ["N", 0.1667, 0.1667, 0.2221], ["N", 0.3333, 0.5, 0.2221], ["N", 0.5, 0.8333, 0.2221], ["N", 0.5, 0.3333, 0.2221], ["N", 0.6667, 0.6667, 0.2221], ["N", 0.8333, 1.0, 0.2221], ["N", 0.6667, 0.1667, 0.2221], ["N", 0.8333, 0.5, 0.2221], ["N", 0.0, 0.8333, 0.2221], ["N", 1.0, 0.3333, 0.2221], ["H", 0.3333, 1.0, 0.2427], ["H", 0.1667, 0.1667, 0.2427], ["H", 0.3333, 0.5, 0.2427], ["H", 0.5, 0.8333, 0.2427], ["H", 0.6667, 0.6667, 0.2427], ["H", 0.6667, 0.1667, 0.2427], ["H", 0.8333, 0.5, 0.2427], ["H", 0.0, 0.8333, 0.2427], ["H", 1.0, 0.3333, 0.2427], ["O", 0.2623, 0.0954, 0.8078], ["P", 0.5744, 0.9024, 0.6183], ["P", 0.6153, 0.356, 0.6958], ["P", 0.1708, 0.3405, 0.9327], ["O", 0.8348, 0.7407, 0.8524], ["O", 0.643, 0.704, 0.6563], ["O", 0.4392, 0.817, 0.7333], ["O", 0.0393, 0.2534, 0.8743], ["O", 0.7995, 0.6391, 0.6008], ["O", 0.1853, 0.2193, 0.9274], ["P", 0.3407, 0.6343, 0.6296], ["P", 0.9135, 0.5985, 0.9449], ["O", 0.5551, 0.0674, 0.7423], ["O", 0.5922, 0.9237, 0.8252], ["O", 0.3158, 0.8779, 0.6733], ["O", 0.0351, 0.9905, 0.9635], ["O", 0.4696, 0.641, 0.7028], ["O", 0.0281, 0.2323, 0.7737], ["O", 0.9406, 0.1631, 0.6373], ["La", 0.4738, 0.195, 0.7676], ["O", 0.3789, 0.6907, 0.9646], ["O", 0.7959, 0.0453, 0.7941], ["O", 0.0718, 0.8788, 0.8302], ["O", 0.2336, 0.7998, 0.9034], ["O", 0.8077, 0.471, 0.9275], ["P", 0.383, 0.6742, 0.7194], ["O", 0.2601, 0.0629, 0.7485], ["O", 0.6754, 0.5002, 0.6418], ["O", 0.067, 0.7034, 0.6862], ["O", 0.5515, 0.4119, 0.7948], ["O", 0.0005, 0.0365, 0.6028], ["P", 0.5156, 0.5243, 0.7925], ["O", 0.6805, 0.0178, 0.6381], ["O", 0.5048, 0.5503, 0.9642], ["O", 0.5209, 0.2536, 0.6751], ["O", 0.3091, 0.5659, 0.744], ["O", 0.8594, 0.1502, 0.963], ["O", 0.5045, 0.6847, 0.9234], ["P", 0.6842, 0.606, 0.6653], ["O", 0.2049, 0.6486, 0.6366], ["O", 0.2635, 0.4783, 0.9157], ["O", 0.6733, 0.3745, 0.6011], ["O", 0.3419, 0.5225, 0.6441], ["O", 0.766, 0.2277, 0.9243], ["O", 0.6164, 0.5037, 0.6891], ["O", 0.0688, 0.8821, 0.6526], ["P", 0.3726, 0.4739, 0.7547], ["La", 0.6495, 0.7869, 0.8512], ["O", 0.5357, 0.5017, 0.6013], ["O", 0.6164, 0.1301, 0.7976], ["La", 0.3141, 0.0912, 0.653], ["O", 0.9878, 0.71, 0.9229], ["O", 0.2434, 0.073, 0.6975], ["O", 0.0242, 0.9141, 0.7243], ["O", 0.5372, 0.5796, 0.7611], ["O", 0.3456, 0.4551, 0.7867], ["O", 0.1234, 0.2995, 0.6017], ["P", 0.0882, 0.6452, 0.6185], ["O", 0.7728, 0.4063, 0.6874], ["P", 0.996, 0.7396, 0.6632], ["O", 0.3437, 0.6391, 0.5988], ["P", 0.1248, 0.0334, 0.8207], ["P", 0.178, 0.992, 0.7233], ["O", 0.7378, 0.3227, 0.9678], ["O", 0.1457, 0.7807, 0.6026], ["O", 0.9869, 0.2158, 0.8244], ["O", 0.2248, 0.8624, 0.7216], ["O", 0.5611, 0.9011, 0.7758], ["O", 0.7071, 0.9493, 0.7328], ["O", 0.0161, 0.3157, 0.9277], ["O", 0.3396, 0.1307, 0.6042], ["P", 0.228, 0.7908, 0.696], ["P", 0.1677, 0.9925, 0.9533], ["O", 0.0176, 0.5151, 0.6012], ["P", 0.8721, 0.1729, 0.9319], ["P", 0.8077, 0.1692, 0.6301], ["P", 0.1205, 0.8289, 0.9054], ["O", 0.1943, 0.3903, 0.963], ["O", 0.7806, 0.1803, 0.693], ["P", 0.9909, 0.1478, 0.8534], ["O", 0.1675, 0.1813, 0.6414], ["O", 0.0026, 0.0219, 0.8017], ["P", 0.9799, 0.7617, 0.8527], ["O", 0.4336, 0.6222, 0.8769], ["O", 0.0076, 0.5623, 0.9616], ["O", 0.2509, 0.6662, 0.704], ["O", 0.5903, 0.3316, 0.7249], ["O", 0.3405, 0.3491, 0.7394], ["O", 0.0489, 0.8548, 0.8813], ["O", 0.6517, 0.8484, 0.6014], ["P", 0.5867, 0.9502, 0.744], ["O", 0.801, 0.1849, 0.6], ["O", 0.8464, 0.6827, 0.6734], ["P", 0.6692, 0.5041, 0.6106], ["P", 0.7006, 0.3116, 0.9372], ["O", 0.8574, 0.0093, 0.8551], ["P", 0.6371, 0.0072, 0.7996], ["P", 0.4208, 0.5449, 0.9023], ["O", 0.1171, 0.1132, 0.8462], ["P", 0.5069, 0.6834, 0.954], ["O", 0.7951, 0.2784, 0.6455], ["O", 0.8428, 0.0502, 0.9165], ["O", 0.5556, 0.2595, 0.9307], ["O", 0.9774, 0.6314, 0.6397], ["O", 0.569, 0.6383, 0.8127], ["O", 0.1706, 0.8626, 0.9648], ["P", 0.8529, 0.3194, 0.6813], ["O", 0.3015, 0.1224, 0.9629], ["O", 0.481, 0.4554, 0.9062], ["O", 0.1582, 0.9689, 0.9225], ["O", 0.8341, 0.6467, 0.9632], ["P", 0.0699, 0.1708, 0.6203], ["O", 0.0086, 0.6473, 0.8521], ["O", 0.6413, 0.8146, 0.9639], ["P", 0.9589, 0.1404, 0.7962], ["O", 0.4659, 0.7903, 0.6376], ["O", 0.5024, 0.9649, 0.6019], ["O", 0.0005, 0.4214, 0.6775]]}, "definitions": "The barrier for holes is the channel's valence edge less the insulator's, and that for electrons is the insulator's conduction edge less the channel's. By our own rule, the glass's valence edge passes over one filled level for every 20 anions, which in oxides usually puts it 0.2 to 0.7 eV under the highest, and with nitrogen can put it further. Its conduction edge passes over up to as many empty levels that are spread over fewer than ten atoms.", "run_times": ["r²SCAN and HSE06 on the channel's crystal (4 atoms): 11 s on 16 vCPUs (Intel Xeon).", "melt, quench and vibrations of the glass with PET-MAD, 6 runs (109 atoms): 1,582 to 3,627 s each on 4 vCPUs (AMD EPYC).", "r²SCAN relaxation of the glass in the DFT code, 6 runs (109 atoms): 420 to 854 s each on 16 vCPUs (AMD EPYC, Intel Xeon).", "levels of the glass in the DFT code, once with HSE06 and twice with dielectric-dependent PBE0, 6 runs (109 atoms): 390 to 1,161 s each on 16 vCPUs (Intel Xeon).", "melt and quench of the insulator on the channel with PET-MAD, 10 runs (286 atoms): 1,241 to 1,899 s each on 16 vCPUs (AMD EPYC).", "r²SCAN relaxation of the stack in the DFT code, 10 runs (376 atoms): 629 to 1,102 s each on 16 vCPUs (Intel Xeon)."]}